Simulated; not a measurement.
{"formula": "La2GaSi3", "space_group": "Imm2", "property": "plasma frequency and Fermi velocity", "method": {"name": "r²SCAN", "program": "The DFT code and BoltzTraP2 26.3.1", "known_error": "In our tests on 28 metals, its plasma frequencies missed the measured ones by 13% in the median and were mostly too high, most of all in the magnets Fe and FeSn, at 1.7 and 2.6 times the measured."}, "notes": ["BoltzTraP2 interpolated the bands from 605 irreducible k-points. The sums over the Fermi surface are at 300 K, without spin–orbit coupling. The plasma frequency is Drude's, unscreened. All electrons are taken to have one mean free path λ, which isn't calculated. Correlations that make electrons heavier are left out."], "values": {"plasma_frequency_eV": 4.22, "rms_fermi_velocity_1e5_m_per_s": 6.49, "resistivity_times_mean_free_path_1e-16_ohm_m2": 18.8, "lowest_plasma_frequency_eV": 3.78, "highest_plasma_frequency_eV": 4.89, "resistivity_times_mean_free_path_along_best_axis_1e-16_ohm_m2": 14.7, "resistivity_times_mean_free_path_along_worst_axis_1e-16_ohm_m2": 22.3}, "structure": {"cell": {"a": 4.333, "b": 4.387, "c": 13.997}, "sites": [["La", "2a", 0, 0, 0], ["La", "2b", 0, 0.5, 0.2443], ["Ga", "2a", 0, 0, 0.4138], ["Si", "2a", 0, 0, 0.5849], ["Si", "2b", 0, 0.5, 0.6617], ["Si", "2b", 0, 0.5, 0.8287]], "relaxed_in": "r²SCAN", "starting_structure": "a calculated one, made by putting other elements into a structure from the Materials Project or the Crystallography Open Database and relaxing it with the learned potential PET-OMat"}, "ground_state": {"method": "r²SCAN", "program": "dft", "energy_above_hull_meV_per_atom": 0, "magnetic_order": "none"}, "notes_on_the_results": {"notes": ["The plasma frequency is 4.89 eV along b, 3.89 along c and 3.78 along a, with a root mean square of 4.22. On their own k-mesh, these sums have 0.36 states per eV and atom at the Fermi level.", "The resistivity times λ is 14.7 × 10⁻¹⁶ Ω m² along b, 21.5 along a and 22.3 along c, with a harmonic mean of 18.8."]}, "run_times": {"this_property": ["r²SCAN single point with band energies (6 atoms, 336 k-points, bands at 110 k-points): 20 s on 4 vCPUs (AMD EPYC).", "r²SCAN single point with band energies, 4 runs (6 atoms, 336 k-points): from 13 s to 19 s (both of those: bands at 320 k-points) on 16 vCPUs (AMD EPYC), summing to 63 s.", "BoltzTraP2, band interpolation and Boltzmann transport, 3 runs (6 atoms, 4 bands): from 5 s (605 irreducible k-points) to 7 s (278 irreducible k-points) on 4 vCPUs (AMD EPYC), summing to 18 s.", "Together these used 19 vCPU-minutes."]}}